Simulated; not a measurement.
{"formula": "AcIrBeN", "space_group": "P4/nmm", "property": "optical response and colour of a metal", "method": {"name": "r²SCAN", "program": "dft", "known_error": "In our tests on 21 metals, its reflectance near 633 nm missed the measured one by 4 percentage points in the median, but by 19 to 28 in copper, TiN and AuAl₂, and in an earlier test by 38 in VN."}, "notes": ["The spectrum is that of independent particles, without local fields or spin–orbit coupling. The free electrons' damping isn't calculated, but taken as 0.1 eV. The transitions between bands are smeared by 0.1 eV, and their lifetimes, which would smooth peaks and dips, are left out.", "A reflectance is a flat surface's at normal incidence, and the colour is that of its mirror reflection in daylight. They and ε are means over polarisations. The film is free-standing and has that mean ε, and the sunlight is AM1.5G. The sphere is far smaller than the wavelength, and a value for a range is a mean over photon energy.", "The lowest plasmon is taken as the first energy at which ε₁ rises through zero with an ε₂ under 2, or under 5 if that zero is sharp. The strongest peak of energy loss can lie far higher. Over 8 eV ε₁ often grazes zero, so the plasmon can be many eV wide, and another zero could have counted. Its energy hasn't been tested against measurement."], "structure": {"origin_choice": 2, "cell": {"a": 3.903, "c": 8.361}, "sites": [["Ac", "2c", 0.25, 0.25, 0.3312], ["Ir", "2a", 0.75, 0.25, 0], ["Be", "2c", 0.25, 0.25, 0.8396], ["N", "2c", 0.25, 0.25, 0.6444]], "relaxed_in": "r²SCAN", "starting_structure": "a calculated one from the Alexandria database"}, "values": {"unscreened_plasma_energy_of_free_electrons_eV": 4.92, "least_unscreened_plasma_energy_over_polarisations_eV": 0.86, "polarisation_of_plasmon_and_onset": "across c", "lowest_plasmon_eV": 12.26, "interband_onset_eV": null, "reflectance_percent": {"450 nm": 41, "550 nm": 55, "633 nm": 56, "650 nm": 57}, "permittivity_at_633_nm": {"ε1": 1.1, "ε2": 9.6}, "interband_ε2": {"0.5 eV": 29, "0.75 eV": 17, "1 eV": 13, "1.25 eV": 13, "1.5 eV": 11, "2 eV": 9.6, "3 eV": 7.7, "5 eV": 4.8}, "colour_CIELAB": {"L*": 78, "a*": -4, "b*": 13, "C*": 14}, "sunlight_absorbed_by_an_opaque_piece_percent": 42, "daylight_through_a_10_nm_film_percent": 42, "width_of_hyperbolic_range_eV": 1.59, "absorption_of_a_small_sphere_in_water_um2_per_um3": {"400 to 700 nm": 30, "700 to 1350 nm": 4.7}, "mean_interband_ε2_from_800_to_2500_nm": 15}, "ground_state": {"method": "r²SCAN", "program": "dft", "energy_above_hull_meV_per_atom": 0, "magnetic_order": "none"}, "notes_on_the_results": {"notes": ["The free electrons' plasma energy is 4.92 eV (6.0 across c and 0.9 along c). The plasmon is given for light polarised across c, where the crystal conducts best. That polarisation's ε₁ first rises through zero at 2.96 eV, but with an ε₂ of 3.7 that is too damped to count as a plasmon. With such a loss a zero counts only if its width is under a fifth of its energy, and this one's width is 1.18 eV. The lowest zero that is sharp, or has little loss, is the plasmon at 12.26 eV.", "Up to 8 eV, the mean ε₂ of the transitions between bands has a local peak of 6.1 at 5.9 eV. For light polarised across c, the ε₂ of the transitions between bands is already over 1 at 0.3 eV, the lowest energy that is looked at, so no onset is given. A clear window, in which it stays under 1 just above the plasmon, is looked for only where the plasmon lies under 5 eV.", "At 633 nm, by axis, ε is −6.7 + 8.0i across c and 17 + 13i along c. Depending on the polarisation, it reflects 62% across c and 43% along c, a contrast of 18 points by the unrounded values.", "Between 0.5 and 5 eV, a small sphere of it in water absorbs with its most prominent peak at 2.67 eV, where its cross-section for each volume is 47 μm² per μm³ and ε is −2.3 + 4.0i for the polarisation that absorbs most. The sphere's plasmon needs ε₁ near −3.5 and a small ε₂.", "From 0.3 eV, the lowest energy that is looked at, to 1.89 eV the crystal is hyperbolic: ε₁ is negative for one polarisation and positive for another, and in both larger in size than ε₂. The loss matters least at 0.33 eV, where ε is −268 + 131i across c and 15 + 6.9i along c. Its upper end is set by the negative ε₁, and just beyond it ε is −7.7 + 7.9i across c.", "The remaining notes are on the crystal's structure and ground state.", "Spin–orbit coupling takes the ground state's density of states at the Fermi level from 0.27 to 0.33 per eV per atom."]}, "run_times": {"this_property": ["r²SCAN single point with independent-particle optics (8 atoms, 486 k-points, 73 empty bands, k·p interpolation between the k-points): 20 min on 4 vCPUs (Intel Xeon)."]}}